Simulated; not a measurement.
{"formula": "CaF2", "space_group": "Fm-3m", "property": "point defect", "of": {"defect": "Sc on Ca's site"}, "method": {"name": "HSE06 supercell at one k-point, with the atoms relaxed from where r²SCAN left them after a search in PBEsol, and corrected for its size, with r²SCAN's changes of energy in a larger supercell of 117 atoms", "program": "VASP 6.6.1, with our DFT code for the band gap and the permittivities, and pydefect 0.10.1 for the correction", "known_error": "Twenty donors' levels were 0.13 eV from measured ones on average, but the eight deeper than 0.1 eV were 0.3 off and the worst 1.2; those tests had no larger supercell and no relaxation in the hybrid."}, "notes": ["Where Sc has a partly filled d or f shell, its levels are less sure, since its starting structures and spins are r²SCAN's, and a hybrid too can misplace such a shell.", "The remaining notes are on the crystal's structure and ground state.", "The gap of a halide in r²SCAN is typically 25 to 35% too narrow, by our tests."], "caution": "Some of these results are doubtful; see the notes after them.", "values": {"host_band_gap_eV": 9.45, "stable_charges": [1, 0], "transition_levels": [{"charges": "+1/0", "above_valence_band_eV": 7.58, "below_conduction_band_eV": 1.87}], "capture_of_a_carrier": {"charge_before": 0, "captures": "hole", "zero_phonon_line_eV": 7.58, "relaxation_energy_eV": 1.8, "mean_phonon_energy_meV": 49, "huang_rhys_factor": 36.6, "classical_barrier_to_nonradiative_capture_eV": 4.64, "emission_peak_if_radiative_eV": 5.78, "emission_width_at_300_K_eV": 0.81}}, "structure": {"cell": {"a": 5.44}, "sites": [["Ca", "4a", 0, 0, 0], ["F", "8c", 0.25, 0.25, 0.25]], "relaxed_in": "r²SCAN", "starting_structure": "a measured one from the Crystallography Open Database"}, "ground_state": {"method": "r²SCAN", "program": "our DFT code", "energy_above_hull_meV_per_atom": 0, "magnetic_order": "none"}, "notes_on_the_results": {"notes": ["Charges from +1 to −3 were calculated, in a supercell of 60 atoms whose images lie 10.2 Å apart. There, at one mean-value k-point, away from Γ, VASP relaxed 16 defect structures with PBEsol, and then, with r²SCAN, the best at each charge that the defect held. A relaxation stops, often at its first step in the second functional, once it is predicted to gain under 4 meV more in the first or 8 meV in the second, and that gain is counted. One that runs out of steps may have up to 50 meV left. The size correction (after Kumagai and Oba) uses a static permittivity of 7.2.", "VASP then relaxed the perfect cell and five of the defect's structures in HSE06, on the same lattice. The perfect cell's atoms hardly moved. The valence-band top is the perfect cell's highest level, moved by r²SCAN's step from its k-point to the true top, and the gap of 9.4 eV is HSE06's by our DFT code.", "With r²SCAN, VASP also relaxed the states that are stable or nearly so in a larger supercell, of 117 atoms whose images lie 12.8 Å apart, and corrected them likewise. That changed their energies by 0.00 eV at +1, 0.00 eV at 0 and +0.04 eV at −1. HSE06 wasn't run in that cell, and its energies at those charges are given the same changes.", "As the Fermi level rises through the gap, the defect's charge goes from +1 to 0. (+1/0) lies 7.58 eV above the valence-band top and 1.87 eV below the conduction-band bottom. No negative state was found to be stable in the gap (though the crossing (0/−1) lies only 0.21 eV inside the conduction band).", "Counting from the valence-band top, the study from r²SCAN's energies, in the same gap, has (+1/0) at 7.59 eV; (0/−1) at 9.39 eV.", "At a charge of +1, it has 8 F at 2.18 Å, where Ca had 8 F at 2.36 Å. At a charge of 0, with one unpaired electron and 97% of the atoms' spin on one Sc, it has 8 F at 2.32 Å, where Ca had 8 F at 2.36 Å.", "The defect's own relaxation in HSE06 gained 0.01 eV at +1, 0.01 eV at 0, 0.04 eV at −1, 0.03 eV at −2 and 0.02 eV at −3.", "At a charge of 0 the defect can capture a hole from the valence-band top, which frees 7.58 eV. The atoms then move, by 2.0 amu^½ Å in mass-weighted distance, and give 1.80 eV to phonons, so the emission peaks at 5.78 eV. Of that relaxation, 0.72 eV is the correction for the cell's size, mostly for the ions' polarisation beyond it. The motion and its forces are only those within the cell. By the forces that set off that motion, the phonons' mean energy is 49 meV, and so the Huang–Rhys factor is 37. That makes the band 0.70 eV wide at half its height in the cold, and 0.81 eV at 300 K. The two states' parabolas cross 4.6 eV up, which is the classical barrier to capture without light. Any error in HSE06's gap passes into these energies. Stiff modes rule the phonons' mean energy, so the Huang–Rhys factor is a lower bound. In our one test, HSE06 put the emission of C in GaN 0.6 eV too low.", "Places off the site weren't searched at a charge of +1, and so small an ion may lie lower at one. Only the nearest neighbours are listed, so longer bonds may be left out.", "HSE06 often makes so wide a gap too narrow, by a few tenths of an eV or, in the widest, by over 2 eV, so levels may lie further from one edge or both than is given, and one just inside the true gap may be missed.", "The remaining notes are on the crystal's structure and ground state.", "Only estimates put some other structures of this formula higher, so one may still be lower. They rest partly on a stored DFT result in our DFT code's r²SCAN+rVV10, shifted by a fit to the scale of our DFT code's r²SCAN, and partly on a structure that a learned potential relaxed, and DFT didn't."]}, "run_times": {"this_property": ["Our DFT code, r²SCAN single point (3 atoms, 6×6×6 k-mesh): 3 s on 4 vCPUs (AMD EPYC).", "Our DFT code, HSE06 single point with band energies (3 atoms, 5×5×5 k-mesh, bands at 3 k-points): 5 s on 16 vCPUs (AMD EPYC).", "Our DFT code, r²SCAN single point with band energies (3 atoms, 432 k-points, bands at 4 k-points): 3 s on 4 vCPUs (AMD EPYC).", "Our DFT code, r²SCAN DFPT Γ-point phonons, permittivity and Born charges with their ground state (3 atoms, 6×6×6 k-mesh, 6×6×6 k-mesh for the density and further k-points of its own for the field's response): 6 s on 4 vCPUs (AMD EPYC).", "pydefect, finite-size charge corrections, 25 runs: 2 to 3 s each on 4 vCPUs, summing to 59 s.", "Its runs, timed or not, include those on the perfect crystal, and the semilocal search for the defect's structures."]}}